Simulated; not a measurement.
{"formula": "Hf7TiO16", "space_group": "P-1", "property": "Seebeck coefficient against doping and temperature", "of": {"carriers": "electrons"}, "method": {"name": "Boltzmann equation at a constant relaxation time, on r²SCAN's bands with spin–orbit coupling", "program": "The DFT code and BoltzTraP2 26.3.1"}, "notes": ["BoltzTraP2 interpolated the bands from 291 k-points that symmetry leaves distinct, and misses further points near the edges by about 2 meV.", "Each mass is that of one parabolic band with as many electrons and the same conductivity or Seebeck coefficient.", "The values without an axis are for grains of all orientations side by side. In so low a symmetry the axes are the conductivity's principal ones, which are found anew at each doping and temperature.", "While one sign of carrier conducts, the coefficient depends on how the relaxation time changes with energy, and not on its length. The second set of values has scattering in proportion to the density of states, which in doped crystals missed measurements by more, nearly always falling short, and sometimes had the wrong sign.", "The highest power factor is sought among the dopings of 10¹⁷ to 10²¹ per cm³ that give the coefficient the carriers' own sign, and leave the Fermi level within 0.5 eV of the gap.", "Doping only moves the Fermi level in the static crystal's bands, which is crude at 10²¹ per cm³. Phonon drag and polarons are left out, and whether the crystal can be so doped or so heated isn't calculated.", "The remaining notes are on the crystal's structure and ground state.", "In a wide-gap oxide of Ti, V, Nb, Ta, Mo or W, the gap in r²SCAN is typically 0 to 15% below the measured edge of absorption, by our tests."], "caution": "Some of these results are doubtful; see the notes after them.", "values": {"net_doping_per_cm3": [1e+18, 1e+19, 1e+20, 1e+21], "seebeck_coefficient_microvolt_per_K": {"300 K": [-738, -540, -341, -137], "600 K": [-771, -572, -373, -170], "900 K": [-794, -595, -396, -195]}, "seebeck_coefficient_with_scattering_by_density_of_states_microvolt_per_K": {"300 K": [-736, -537, -339, -139], "600 K": [-775, -576, -377, -175], "900 K": [-800, -601, -402, -202]}, "seebeck_coefficient_by_axis_microvolt_per_K": {"best conducting": {"300 K": [-730, -532, -333, -126], "600 K": [-760, -561, -362, -156], "900 K": [-779, -581, -382, -179]}, "second": {"300 K": [-728, -529, -330, -126], "600 K": [-767, -569, -370, -169], "900 K": [-794, -596, -397, -198]}, "third": {"300 K": [-788, -590, -391, -184], "600 K": [-800, -602, -403, -196], "900 K": [-818, -620, -421, -218]}}, "conductivity_over_relaxation_time_1e18_per_ohm_m_s": {"300 K": [0.00045, 0.0045, 0.044, 0.36], "600 K": [0.00023, 0.0023, 0.023, 0.2], "900 K": [0.00016, 0.0016, 0.016, 0.14]}, "conductivity_over_relaxation_time_by_axis_1e18_per_ohm_m_s": {"best conducting": {"300 K": [0.00067, 0.0067, 0.065, 0.52], "600 K": [0.00032, 0.0032, 0.031, 0.27], "900 K": [0.00021, 0.0021, 0.02, 0.18]}, "second": {"300 K": [0.00047, 0.0047, 0.046, 0.36], "600 K": [0.00023, 0.0023, 0.023, 0.19], "900 K": [0.00016, 0.0016, 0.015, 0.14]}, "third": {"300 K": [0.00021, 0.0021, 0.021, 0.2], "600 K": [0.00015, 0.0015, 0.015, 0.14], "900 K": [0.00012, 0.0012, 0.012, 0.11]}}, "fermi_level_above_the_conduction_band_bottom_eV": {"300 K": [-0.19, -0.13, -0.07, -0.01], "600 K": [-0.42, -0.3, -0.18, -0.05], "900 K": [-0.65, -0.47, -0.29, -0.11]}, "conductivity_mass_in_electron_masses": {"300 K": [62, 62, 64, 78], "600 K": [120, 120, 120, 140], "900 K": [180, 180, 180, 200]}, "seebeck_mass_in_electron_masses": {"300 K": [6.7, 6.7, 6.6, 5.4], "600 K": [4.3, 4.3, 4.2, 3.7], "900 K": [3.4, 3.4, 3.4, 3.1]}, "highest_power_factor_over_relaxation_time_1e10_W_per_m_K2_s": {"300 K": 0.81, "600 K": 0.6, "900 K": 0.54}, "doping_at_that_power_factor_per_cm3": {"300 K": 5e+20, "600 K": 7e+20, "900 K": 9e+20}, "seebeck_coefficient_at_that_power_factor_microvolt_per_K": {"300 K": -200, "600 K": -205, "900 K": -202}, "gap_of_these_bands_eV": 3.3}, "structure": {"cell": {"a": 8.411, "b": 8.476, "c": 9.424, "alpha": 111.07, "beta": 107.69, "gamma": 104.98}, "sites": [["Hf", "2i", 0.1209, 0.3688, 0.0363], ["Hf", "2i", 0.124, 0.8671, 0.5358], ["Hf", "2i", 0.1643, 0.1606, 0.2839], ["Hf", "2i", 0.3313, 0.8396, 0.2135], ["Hf", "2i", 0.3337, 0.3446, 0.7198], ["Hf", "2i", 0.3742, 0.1289, 0.9658], ["Hf", "2i", 0.3745, 0.6322, 0.4668], ["Ti", "2i", 0.1717, 0.6536, 0.778], ["O", "2i", 0.0878, 0.8821, 0.1413], ["O", "2i", 0.0891, 0.3914, 0.6436], ["O", "2i", 0.0993, 0.3963, 0.266], ["O", "2i", 0.1119, 0.9006, 0.7664], ["O", "2i", 0.1325, 0.0999, 0.4898], ["O", "2i", 0.1333, 0.595, 0.9847], ["O", "2i", 0.2387, 0.6975, 0.6185], ["O", "2i", 0.244, 0.2041, 0.1148], ["O", "2i", 0.2573, 0.7997, 0.391], ["O", "2i", 0.2608, 0.303, 0.8926], ["O", "2i", 0.3617, 0.8979, 0.0081], ["O", "2i", 0.3671, 0.4058, 0.5154], ["O", "2i", 0.3897, 0.1007, 0.7346], ["O", "2i", 0.3894, 0.6017, 0.2362], ["O", "2i", 0.4049, 0.6212, 0.8593], ["O", "2i", 0.4131, 0.1202, 0.3599]], "relaxed_in": "r²SCAN", "starting_structure": "an ordered model of a disordered alloy, made by putting other elements into a structure from the Materials Project or the Crystallography Open Database and relaxing it with the learned potential PET-OMat"}, "ground_state": {"method": "r²SCAN", "program": "dft", "energy_above_hull_meV_per_atom": 16, "magnetic_order": "none"}, "notes_on_the_results": {"notes": ["The electrons are so heavy that they may hop rather than move in bands, which the calculation assumes.", "The bands have a gap of 3.30 eV, against a gap of 3.30 eV without spin–orbit coupling.", "Within 0.3 eV of their bottom, the conduction bands have minima at the zone-boundary point k = (0, 0.5, −0.5) (one valley), at the zone-boundary point k = (0.5, −0.5, 0.5) (one valley, 0.03 eV higher), at the zone-boundary point k = (0.5, −0.5, 0) (one valley, 0.19 eV higher) and at Γ (one valley, 0.23 eV higher). Here k is in the reciprocal axes of the conventional cell. Valleys with a barrier of under 15 meV between them count as one."], "on_the_method": {"known_error": "In our only tests with gaps over 1 eV in r²SCAN, on three oxides and TiCoSb, whose gaps reach 2.2 eV, it fell short of all 14 measured coefficients, typically by a third."}}, "run_times": {"this_property": ["r²SCAN+SOC single point with band energies, 6 runs (48 atoms, 3×3×3 k-mesh): from 2.0 min (bands at 21 k-points) to 4.0 min (bands at 67 k-points) on 16 vCPUs (AMD EPYC), summing to 21 min.", "BoltzTraP2, band interpolation and Boltzmann transport (48 atoms, 29 bands, 291 irreducible k-points): 7 s on 4 vCPUs (AMD EPYC).", "BoltzTraP2, band interpolation and search for valleys (48 atoms, 29 bands, 291 irreducible k-points): 4 s on 4 vCPUs (AMD EPYC).", "Together these used 5.6 vCPU-hours."]}}